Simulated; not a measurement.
{"formula": "BaGaTeO6", "space_group": "P-31c", "property": "electric field gradients and quadrupole couplings", "method": {"name": "r²SCAN", "program": "dft", "known_error": "In our tests on 74 crystals, none a known magnet or with a U, 83 quadrupole couplings lay typically 10% from the measured ones, but small ones can be far off, and in four salts with nearly degenerate d orbitals Fe's Mössbauer splittings were mostly 1.6 to 3 times too large."}, "notes": ["The gradients are for atoms at rest. Vzz is the tensor's principal value of largest size. A coupling is the size of eQVzz/h, for the isotope's tabulated quadrupole moment Q (Stone, IAEA, INDC(NDS)-0833, 2021).", "Spin–orbit coupling is left out, which can move the gradients at and beside Te. In our tests it moved some heavy elements' by next to nothing, and Bi's in Bi₂Se₃ by over half.", "The gradients are those of the magnetic state, whose order, uneven filling of the orbitals or slight distortion can give a site a gradient or an asymmetry that the structure's symmetry forbids. Where it makes a site's atoms differ, the largest is given. An NQR line leaves out the hyperfine field of that order, which would split it.", "The remaining notes are on the crystal's structure and ground state.", "Without a U, r²SCAN can turn an insulating oxide or halide with moments into a metal.", "r²SCAN can give a metal moments that are too large, or that the real one lacks, and can choose the wrong order."], "caution": "Some of these results are doubtful; see the notes after them.", "values": {"sites": {"Ba": {"Vzz_1e21_V_per_m2": -9.93, "asymmetry": 0.0, "isotope": "137Ba", "quadrupole_coupling_size_MHz": 56.7, "highest_NQR_line_MHz": 28.3}, "Ga": {"Vzz_1e21_V_per_m2": 1.32, "asymmetry": 0.0, "Vzz_axis": "along c", "isotope": "69Ga", "quadrupole_coupling_size_MHz": 5.47, "highest_NQR_line_MHz": 2.74}, "Te": {"Vzz_1e21_V_per_m2": 1.46, "asymmetry": 0.0}, "O": {"Vzz_1e21_V_per_m2": -8.62, "asymmetry": 0.8, "isotope": "17O", "quadrupole_coupling_size_MHz": 5.33, "highest_NQR_line_MHz": 1.46}}}, "structure": {"cell": {"a": 5.228, "c": 11.429}, "sites": [["Ba", "2b", 0, 0, 0], ["Ga", "2c", "1/3", "2/3", 0.25], ["Te", "2d", "2/3", "1/3", 0.25], ["O", "12i", 0.0078, 0.3928, 0.6543]], "relaxed_in": "r²SCAN", "starting_structure": "a calculated one from the Alexandria database"}, "ground_state": {"method": "r²SCAN", "program": "dft", "energy_above_hull_meV_per_atom": 118, "magnetic_order": "ferromagnetic", "kind_of_order_is_decided_in_this_method": false}, "notes_on_the_results": {"notes": ["By Löwdin's projections, Ga's p orbital along the axis of Vzz holds 0.43 electrons, and the two across it 0.44 each on average. These counts move charge from anions to cations, so they compare only between sites with like neighbours, and to about 0.03 electron. In our tests an imbalance of under 0.2 electron followed the gradient poorly.", "At Ba, Te and O, a coarser mesh of k-points may change the gradient by up to a quarter, or by 0.04 × 10²¹ V/m² where it is small.", "Where the asymmetry is near 1, Vzz's sign and axis say little."]}, "run_times": {"this_property": ["r²SCAN single point with electric field gradients, 2 runs (18 atoms, spin-polarised): 31 s (500 k-points) and 62 s (864 k-points) on 16 vCPUs (AMD EPYC).", "r²SCAN single point (18 atoms, 500 k-points, spin-polarised): 51 s on 16 vCPUs (AMD EPYC).", "Together these used 38 vCPU-minutes."]}}